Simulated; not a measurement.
{"formula": "Sr2MgSbO6", "space_group": "Fm-3m", "property": "band gap", "method": {"name": "HSE06, without phonons or spin–orbit coupling", "program": "dft", "known_error": "In our tests HSE06 and r²SCAN disagreed on which magnets are half-metals, as on Co₂MnSi and Co₂FeSi, and we have no test of one spin's gap against measurement."}, "notes": ["HSE06 exaggerates a metal's splitting of the spins, and can make a half-metal of one that really has no such gap, or no moments.", "The calculation keeps the crystal's symmetry, so it could miss a gap that needs orbitals or charges to order, or atoms to pair.", "The remaining notes are on the crystal's structure and ground state.", "r²SCAN can give a metal moments that are too large, or that the real one lacks, and can choose the wrong order."], "caution": "The crystal's structure or ground state is in some doubt; see the notes after the results.", "structure": {"cell": {"a": 7.991}, "sites": [["Sr", "8c", 0.25, 0.25, 0.25], ["Mg", "4a", 0, 0, 0], ["Sb", "4b", 0.5, 0.5, 0.5], ["O", "24e", 0.2545, 0, 0]], "relaxed_in": "r²SCAN", "starting_structure": "a calculated one from the Open Quantum Materials Database"}, "values": {"band_gap_eV": 0.0, "gap_of_one_spin_eV": 5.68, "sizes_of_the_largest_moments_within_atomic_spheres_μB": {"O": 0.17}}, "ground_state": {"method": "r²SCAN", "program": "dft", "energy_above_hull_meV_per_atom": 38, "band_gap_eV": 0.0, "band_gap_with_spin_orbit_eV": 0.0, "magnetic_order": "ferromagnetic", "kind_of_order_is_decided_in_this_method": false}, "notes_on_the_results": {"notes": ["It is a half-metal in HSE06: the majority spin has a gap of 5.68 eV, with the Fermi level about 0.5 eV above the gap's lower edge.", "In r²SCAN it is a half-metal too.", "The remaining notes are on the crystal's structure and ground state.", "The magnetic order is undecided, since the lowest states are too close to rank with confidence.", "The crystal's carriers and moments are those of holes in its anions' p bands. A functional without exact exchange spreads such holes too far, and so can a hybrid on the same symmetric structure. A real crystal would probably trap them, on single anions or in bonds between two, and not be a magnetic metal."]}, "run_times": {"this_property": ["HSE06 single point with band energies (10 atoms, 5×5×5 k-mesh, bands at 5 k-points, spin-polarised): 28 s on 16 vCPUs (AMD EPYC)."]}}